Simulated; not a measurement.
{"formula": "NaTl2VBr6", "space_group": "R-3", "property": "electric field gradients and quadrupole couplings", "method": {"name": "r²SCAN+U+rVV10 (U = 1 eV on V)", "program": "dft", "known_error": "In our tests on 74 crystals, none a known magnet or with a U, 83 quadrupole couplings lay typically 10% from the measured ones, but small ones can be far off, and in four salts with nearly degenerate d orbitals Fe's Mössbauer splittings were mostly 1.6 to 3 times too large."}, "notes": ["The gradients are for atoms at rest. Vzz is the tensor's principal value of largest size. A coupling is the size of eQVzz/h, for the isotope's tabulated quadrupole moment Q (Stone, IAEA, INDC(NDS)-0833, 2021).", "Spin–orbit coupling is left out, which can move the gradients at and beside Tl. In our tests it moved some heavy elements' by next to nothing, and Bi's in Bi₂Se₃ by over half.", "We haven't compared a gradient at Tl with measurement, so the known error doesn't cover it.", "The gradients are those of the magnetic state, whose order, uneven filling of the orbitals or slight distortion can give a site a gradient or an asymmetry that the structure's symmetry forbids. Where it makes a site's atoms differ, the largest is given. An NQR line leaves out the hyperfine field of that order, which would split it.", "The remaining notes are on the crystal's structure and ground state.", "In our tests on five chlorides and bromides, the gap in r²SCAN with a U was up to 1.5 eV too narrow.", "r²SCAN+U+rVV10 can choose the wrong magnetic order, or give one to a crystal that really has none."], "caution": "The crystal's structure or ground state is in some doubt; see the notes after the results.", "values": {"sites": {"Na": {"Vzz_1e21_V_per_m2": 0.21, "asymmetry": 0.0, "isotope": "23Na", "quadrupole_coupling_size_MHz": 0.535, "highest_NQR_line_MHz": 0.268}, "Tl": {"Vzz_1e21_V_per_m2": 6.18, "asymmetry": 0.0}, "V": {"Vzz_1e21_V_per_m2": 7.05, "asymmetry": 0.0, "isotope": "51V", "quadrupole_coupling_size_MHz": 8.86, "highest_NQR_line_MHz": 1.9}, "Br": {"Vzz_1e21_V_per_m2": 17.8, "asymmetry": 0.26, "Vzz_axis": "towards a neighbouring V", "isotope": "79Br", "quadrupole_coupling_size_MHz": 133, "highest_NQR_line_MHz": 67.0}}}, "structure": {"cell": {"a": 7.659, "c": 17.471}, "sites": [["Na", "3a", 0, 0, 0], ["Tl", "6c", 0, 0, 0.2549], ["V", "3b", 0, 0, 0.5], ["Br", "18f", 0.0283, 0.4441, 0.2494]], "relaxed_in": "r²SCAN+U+rVV10 (U = 1 eV on V)", "starting_structure": "a calculated one from the Alexandria database"}, "ground_state": {"method": "r²SCAN+U+rVV10", "program": "dft", "energy_above_hull_meV_per_atom": 18, "magnetic_order": "ferromagnetic", "kind_of_order_is_decided_in_this_method": false}, "notes_on_the_results": {"notes": ["By Löwdin's projections, Br's p orbital along the axis of Vzz holds 1.74 electrons, and the two across it 1.86 each on average. These counts move charge from anions to cations, so they compare only between sites with like neighbours, and to about 0.03 electron. In our tests an imbalance of under 0.2 electron followed the gradient poorly.", "The remaining notes are on the crystal's structure and ground state.", "The magnetic order is undecided, since the lowest states are too close to rank with confidence. The spins lie 7.3 Å or more apart and hardly couple, so they would be paramagnetic at all but the lowest temperatures.", "The gap depends on the order: in r²SCAN+U+rVV10 and on the same k-points, another state, with opposed spins and no net moment, has a gap that is 0.15 eV wider.", "The electrons with a U may settle in several states, and this is the lowest that a search found in this cell."]}, "run_times": {"this_property": ["r²SCAN+U+rVV10 single point with electric field gradients (10 atoms, 162 k-points, spin-polarised): 33 s on 16 vCPUs (Intel Xeon).", "r²SCAN+U+rVV10 single point (10 atoms, 162 k-points, spin-polarised): 23 s on 16 vCPUs (Intel Xeon).", "Together these used 15 vCPU-minutes."]}}